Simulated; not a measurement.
{"formula": "In7AlSb8", "space_group": "F-43m", "property": "refractive index and optical absorption", "method": {"name": "r²SCAN+rVV10 by independent particles, moved to HSE06's gap, without excitons, local fields, phonons or spin–orbit coupling", "program": "dft", "known_error": "In our test on PbTe, whose gap spin–orbit coupling nearly closes, this method falsely made it a solar cell of 28% efficiency."}, "notes": ["The remaining notes are on the crystal's structure and ground state.", "The ground state's two gaps alone don't show whether spin–orbit coupling has inverted the bands.", "With spin–orbit coupling a gap in r²SCAN+rVV10 is usually too narrow, unless the bands are inverted, so it needn't be nearer the real one than the gap without."], "caution": "Some of these results are doubtful; see the notes after them.", "structure": {"cell": {"a": 12.947}, "sites": [["In", "4a", 0, 0, 0], ["In", "24g", 0.0008, 0.25, 0.25], ["Al", "4b", 0.5, 0.5, 0.5], ["Sb", "16e", 0.3792, 0.3792, 0.3792], ["Sb", "16e", 0.875, 0.875, 0.875]], "relaxed_in": "r²SCAN+rVV10", "starting_structure": "an ordered model of a disordered alloy, made by putting other elements into a structure from the Materials Project or the Crystallography Open Database and relaxing it with the learned potential PET-OMat"}, "values": {"refractive_index_at_long_wavelengths": 3.65, "electronic_permittivity": 13.3, "refractive_index_at_589_nm": 4.9, "abbe_number": null, "onset_of_direct_absorption_at_1_per_μm_eV": 0.66, "onset_above_band_gap_eV": 0.07, "onset_of_direct_absorption_at_10_per_μm_eV": 1.86, "direct_absorption_at_589_nm_per_μm": 38, "efficiency_of_an_ideal_solar_cell_0.5_μm_thick_by_direct_absorption_percent": 17.0}, "ground_state": {"method": "r²SCAN+rVV10", "program": "dft", "energy_above_hull_meV_per_atom": 5, "magnetic_order": "none"}, "notes_on_the_results": {"notes": ["Spin–orbit coupling takes much of HSE06's gap, so this spectrum, which lacks it, may be far from the real one.", "Every transition is moved up by 0.25 eV, which makes the least direct gap 0.59 eV, as in HSE06. That is also its band gap.", "The transition across r²SCAN+rVV10's least direct gap, at Γ, is allowed: its Kane energy 2|p|²/m is 15.73 eV, as a mean over polarisations. That is summed over the 3 transitions within about 0.03 eV of the lowest.", "Up to 8 eV, the mean ε₂, smoothed, has peaks of 15 at 2.2 eV and 27 at 4.0 eV.", "Light of 589 nm lies above the direct gap, so the index there is the real part of a complex one, which we haven't tested and which can change fast with the wavelength. The index doesn't rise from 656 nm to 486, where it is 4.53 and 3.62, so it has no Abbe number.", "Sunlight (AM1.5G) offers 62.8 mA/cm² above the band gap of 0.59 eV, of which a film 500 nm thick on a mirror, with no reflection at its front, absorbs 58.1. With only the radiative loss of a perfect absorber with that gap, a film's efficiency would be 17.0%.", "Spin–orbit coupling, which is left out, narrows the band gap by 0.25 eV, and may move the onsets by as much. A solar cell's efficiency could be far from this one.", "The onsets share the error of HSE06's gap. In our tests on 27 semiconductors to which it gave under 1 eV, HSE06 missed the measured gap by 0.2 eV on average.", "The remaining notes are on the crystal's structure and ground state.", "In r²SCAN+rVV10, a gap as narrow as this crystal's is often half the real one, or less."]}, "run_times": {"this_property": ["HSE06 single point (16 atoms, 3×3×3 k-mesh): 22 s on 16 vCPUs (Intel Xeon).", "r²SCAN+rVV10 single point with independent-particle optics, 2 runs (16 atoms, 4×4×4 k-mesh): 42 s (1 k-point for the optics, 22 empty bands) and 8.1 min (93 empty bands) on 4 vCPUs.", "Together these used 41 vCPU-minutes."]}}